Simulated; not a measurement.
{"formula": "PdTeICl", "space_group": "P-1", "property": "orbital make-up of the electronic states", "method": {"name": "r²SCAN+rVV10, with Löwdin's projections of the states", "program": "our DFT code", "known_error": "In our tests on 61 crystals, our DFT code and VASP agreed within 0.05 eV on a centre and 1 point on a share nine times in ten, but another choice of orbitals often changes a share by 10 to 60% of itself, and typically moves a centre by 0.1 eV, or by 0.3 for an early metal's d and 0.7 for a metal's p."}, "notes": ["Our DFT code projects the states on free atoms' orbitals, made orthogonal by Löwdin's method, and our own script averages over energy, so counts and shares are approximate.", "A shell's centre is the mean energy of the middle 80% of its filled states, over all its element's atoms, and its marks are the means around their 10% and 90% points. Its count includes its share of the bonds, so a formally empty shell has one too.", "The shares of the highest filled and the lowest empty state are means over any states that are degenerate with them. Those within 0.3 eV can differ, since a flatter band nearby can outweigh that state.", "The rest of the states lies in shells that aren't named, such as most elements' outer s, or in no orbital, as between the atoms. Most metals' empty p shells aren't projected on, so their neighbours' counts and shares take in part of that weight.", "These states are calculated without spin–orbit coupling, which would split I 5p and Te 5p."], "caution": "The crystal's structure or ground state is in some doubt; see the notes after the results.", "values": {"filled_shells": {"Pd 4d": {"electrons_per_atom": 9.1, "centre_eV": -2.97, "lower_mark_eV": -4.7, "upper_mark_eV": -1.4}, "Te 5s": {"electrons_per_atom": 1.9, "centre_eV": -11.3, "lower_mark_eV": -13.4, "upper_mark_eV": -5.2}, "Te 5p": {"electrons_per_atom": 3.6, "centre_eV": -3.7, "lower_mark_eV": -6.2, "upper_mark_eV": -0.8}, "I 5p": {"electrons_per_atom": 5.2, "centre_eV": -2.56, "lower_mark_eV": -4.7, "upper_mark_eV": -0.6}, "Cl 3p": {"electrons_per_atom": 5.4, "centre_eV": -2.99, "lower_mark_eV": -5.2, "upper_mark_eV": -1.4}}, "shares_within_0.3_eV_of_the_valence_band_top_percent": {"I 5p": 49, "Pd 4d": 23, "Te 5p": 15, "Cl 3p": 8, "Te 5s": 2, "the rest": 2}, "shares_within_0.3_eV_of_the_conduction_band_bottom_percent": {"Te 5p": 38, "Pd 4d": 26, "I 5p": 21, "Cl 3p": 9, "Te 5s": 1, "the rest": 6}, "shares_of_the_highest_filled_state_percent": {"I 5p": 50, "Pd 4d": 23, "Te 5p": 16, "Cl 3p": 8, "Te 5s": 2, "the rest": 2}, "shares_of_the_lowest_empty_state_percent": {"Te 5p": 40, "Pd 4d": 24, "Cl 3p": 15, "I 5p": 12, "Te 5s": 2, "the rest": 7}}, "structure": {"cell": {"a": 4.097, "b": 7.017, "c": 8.082, "alpha": 71.49, "beta": 84.06, "gamma": 85.8}, "sites": [["Pd", "2i", 0.2456, 0.252, 0.489], ["Te", "2i", 0.3105, 0.9841, 0.3274], ["I", "2i", 0.1815, 0.4803, 0.7116], ["Cl", "2i", 0.3114, 0.8249, 0.9246]], "relaxed_in": "r²SCAN+rVV10", "starting_structure": "a calculated one, made by putting other elements into a structure from the Materials Project or the Crystallography Open Database and relaxing it with the learned potential PET-OMat"}, "ground_state": {"method": "r²SCAN+rVV10", "program": "our DFT code", "energy_above_hull_meV_per_atom": 15, "magnetic_order": "none"}, "notes_on_the_results": {"notes": ["Energies are from the valence-band top, and states are counted down to −12 eV, or −17 for Te 5s, Te 5p, I 5p and Cl 3p. A shell may have gaps between its marks, so its centre is a mean and needn't be a level. Weight in a distant band can pull a mark far out, and the centre too.", "The remaining notes are on the crystal's structure and ground state.", "In our tests on compounds of Rh, Ir, Pd, Pt or Au with oxygen or a halogen, so narrow a gap in r²SCAN+rVV10 was typically 45 to 65% narrower than HSE06's, which may itself be too wide."]}, "run_times": {"this_property": ["Our DFT code, r²SCAN+rVV10 single point with density of states (8 atoms, 140 k-points, 1,008-point k-mesh for the density of states): 46 s on 16 vCPUs (Intel Xeon)."]}}